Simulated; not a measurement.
{"series": "Loss of F from ScFₙ as a radical, in the gas", "what_changes": "the number of ligands, n", "about": "These values are gathered from the members' own records, and the series may have further members that aren't given here. A pair of members is compared in the methods that have both. The methods disagree on it if two put it in opposite orders, each by more than any stated margin, and it's otherwise too close to tell if one is within that margin. Signs are counted likewise. A percentage is null where the mean size is within the margin. Agreement between methods doesn't show that they're right.", "quantities": [{"quantity": "the reaction's enthalpy at 298 K, in kJ/mol", "methods_and_checks": ["Single points, in Gaussian bases, on PBE0-D3(BJ) structures, with shared vibrational and spin–orbit terms. CCSD(T) is in a triple-zeta basis, with MP2's correction to quadruple zeta. A member may never have been made. The check that follows covers only the members that are marked as within it. On 30 measured transition metals' bond enthalpies (nearly all to F, Cl or methyl, and none of them to Zr or Hf), ωB97M-V is off by a mean of 18 kJ/mol (4.8%), and passes the marks that were set beforehand."], "members": [{"member": "ScF3", "ωB97M-V": 656.5, "PBE0-D3(BJ)": 642.5, "r²SCAN-D4": 655.9, "ωB97M(2)": 651.8, "CCSD(T)": 666.4}, {"member": "ScF2", "note": "In ωB97M-V, ScF is a mixture of spins (⟨S²⟩ is 0.35, against 0.00 for a pure singlet), and its energy isn't corrected for that. The methods disagree on the spin of ScF: the triplet is lower in PBE0-D3(BJ) and r²SCAN-D4. Every value is for the singlet.", "ωB97M-V": 618.3, "PBE0-D3(BJ)": 625.0, "r²SCAN-D4": 640.4, "ωB97M(2)": 626.4, "CCSD(T)": 614.9}, {"member": "ScF", "note": "In ωB97M-V, ScF is a mixture of spins (⟨S²⟩ is 0.35, against 0.00 for a pure singlet), and its energy isn't corrected for that. The methods disagree on the spin of ScF: the triplet is lower in PBE0-D3(BJ) and r²SCAN-D4. Every value is for the singlet. The DFT code warned of Sc in CCSD(T) (reference not lowest), so that method's value is less sure.", "ωB97M-V": 591.3, "PBE0-D3(BJ)": 596.5, "r²SCAN-D4": 632.5, "ωB97M(2)": 588.7, "CCSD(T)": 602.7}], "agreement": {"margin": 4.0, "all methods": {"on_each_member's_sign": {"agree": 3, "disagree": 0}, "on_each_pair's_order": {"agree": 3, "disagree": 0}}, "PBE0-D3(BJ) against ωB97M-V": {"on_each_member's_sign": {"agree": 3, "disagree": 0}, "on_each_pair's_order": {"agree": 3, "disagree": 0}, "mean_difference": -0.7, "mean_absolute_difference_as_percent_of_the_mean_size": 1.4, "mean_absolute_difference_in_changes_between_members_as_percent_of_their_mean_size": 31.7}, "r²SCAN-D4 against ωB97M-V": {"on_each_member's_sign": {"agree": 3, "disagree": 0}, "on_each_pair's_order": {"agree": 3, "disagree": 0}, "mean_difference": 20.9, "mean_absolute_difference_as_percent_of_the_mean_size": 3.4, "mean_absolute_difference_in_changes_between_members_as_percent_of_their_mean_size": 64.1}, "ωB97M(2) against ωB97M-V": {"on_each_member's_sign": {"agree": 3, "disagree": 0}, "on_each_pair's_order": {"agree": 3, "disagree": 0}, "mean_difference": 0.267, "mean_absolute_difference_as_percent_of_the_mean_size": 0.8, "mean_absolute_difference_in_changes_between_members_as_percent_of_their_mean_size": 19.6}, "CCSD(T) against ωB97M-V": {"on_each_member's_sign": {"agree": 3, "disagree": 0}, "on_each_pair's_order": {"agree": 3, "disagree": 0}, "mean_difference": 5.97, "mean_absolute_difference_as_percent_of_the_mean_size": 1.3, "mean_absolute_difference_in_changes_between_members_as_percent_of_their_mean_size": 22.7}}}, {"quantity": "the length of the bond that breaks, in Å", "methods_and_checks": ["Relaxed in PBE0-D3(BJ), in the DFT code. On 33 measured gas-phase bond lengths, PBE0-D3(BJ) is off by a mean of 0.009 Å (0.5%), and passes the marks that were set beforehand."], "members": [{"member": "ScF3", "PBE0-D3(BJ)": 1.838}, {"member": "ScF2", "PBE0-D3(BJ)": 1.822}, {"member": "ScF", "PBE0-D3(BJ)": 1.798}]}]}